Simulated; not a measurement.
{"formula": "MgCuAl", "space_group": "Cmcm", "property": "Bader charges", "method": {"name": "r²SCAN, with Bader's analysis of the density", "program": "our DFT code", "known_error": "In our tests on over 100 crystals, our DFT code's and VASP's mean charges of an element differed by 0.01 e in the median, and by about 0.3 e at most, in perchlorates, where our DFT code's match a calculation with all the electrons."}, "notes": ["A Bader charge is not an oxidation state: in a salt it's usually smaller, and in an alloy it also counts how the atoms share the space.", "Our own script averages the atoms' charges, and gives any maximum of the density on a bond between two like atoms of a non-metal or metalloid to those atoms.", "Electrons between the atoms, as in an electride, count as an atom's unless the density has a maximum there."], "values": {"mean_charges_e": {"Mg": 1.55, "Cu": -2.2, "Al": 0.65}, "mean_basin_volumes_Å3": {"Mg": 6.7, "Cu": 27.4, "Al": 14.7}}, "structure": {"cell": {"a": 4.056, "b": 9.408, "c": 5.104}, "sites": [["Mg", "4c", 0, 0.288, 0.25], ["Cu", "4c", 0, 0.5737, 0.25], ["Al", "4a", 0, 0, 0]], "relaxed_in": "r²SCAN", "starting_structure": "a calculated one from the Alexandria database"}, "ground_state": {"method": "r²SCAN", "program": "our DFT code", "energy_above_hull_meV_per_atom": 58, "magnetic_order": "none"}, "notes_on_the_results": {"notes": ["The remaining notes are on the crystal's structure and ground state.", "The crystal lies 58 meV per atom above another structure of this formula, one from our own calculations in space group Cmcm too but with its atoms arranged differently."]}, "run_times": {"this_property": ["Our DFT code, r²SCAN single point with Bader charges (6 atoms, 960 k-points): 25 s on 4 vCPUs (Intel Xeon)."]}}